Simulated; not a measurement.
{"formula": "RbPbGaF6", "space_group": "P312", "property": "refractive index and optical absorption", "method": {"name": "r²SCAN by independent particles, moved to HSE06's gap, without excitons, local fields, phonons or spin–orbit coupling", "program": "dft", "known_error": "In our tests on 54 crystals with direct gaps over 1.2 eV, it missed the refractive index measured below the gap by 3% on average, while Abbe numbers were about a quarter too high, and absorption near the edge was often only half the measured."}, "notes": ["If p, d or f levels of Pb form a band edge, spin–orbit coupling mixes them, which can shrink the spread between polarisations.", "The onsets share the error of HSE06's gap. In our tests on ten halides of Tl or Pb, HSE06 without spin–orbit coupling missed the measured gap by 0.3 eV on average, either way.", "In our tests on five halides of Tl or Pb, HSE06's gap with the coupling was 0.4 to 1.0 eV narrower than the measured one.", "The remaining notes are on the crystal's structure and ground state.", "Without spin–orbit coupling, the gap in r²SCAN of a halide of Tl or Pb is typically about 10% too narrow.", "With spin–orbit coupling a gap in r²SCAN is usually too narrow, so it needn't be nearer the real one than the gap without."], "caution": "Some of these results are doubtful; see the notes after them.", "values": {"refractive_index_at_long_wavelengths": 1.5, "electronic_permittivity": 2.24, "refractive_index_at_589_nm": 1.51, "refractive_index_at_589_nm_by_polarisation": {"across c": 1.52, "along c": 1.49}, "birefringence_at_long_wavelengths": 0.035, "birefringence_at_589_nm": 0.035, "abbe_number": 47, "onset_of_direct_absorption_at_1_per_μm_eV": 6.1, "onset_above_band_gap_eV": 0.34, "onset_of_direct_absorption_at_10_per_μm_eV": 6.17, "direct_absorption_at_589_nm_per_μm": 0, "efficiency_of_an_ideal_solar_cell_0.5_μm_thick_by_direct_absorption_percent": 0.0}, "structure": {"cell": {"a": 5.967, "c": 5.616}, "sites": [["Rb", "1a", 0, 0, 0], ["Pb", "1d", "1/3", "2/3", 0.5], ["Ga", "1f", "2/3", "1/3", 0.5], ["F", "6l", 0.4083, 0.0662, 0.6926]], "relaxed_in": "r²SCAN", "starting_structure": "a calculated one from the Alexandria database"}, "ground_state": {"method": "r²SCAN", "program": "dft", "energy_above_hull_meV_per_atom": 59, "magnetic_order": "none"}, "notes_on_the_results": {"notes": ["Every transition is moved up by 0.95 eV, which makes the least direct gap 6.10 eV, as in HSE06. The band gap in HSE06 is 5.76 eV, and without phonons nothing is absorbed between the two.", "The transition across r²SCAN's least direct gap, at A, is allowed: its Kane energy 2|p|²/m is 1.14 eV, as a mean over polarisations (0.00 across c and 3.4 along c).", "Some polarisation reaches 1 per μm at 6.10 eV, and at 6.83 eV all of them do, a spread of 0.73 eV. By axis, it is first reached at 6.83 eV across c and 6.10 eV along c.", "Up to 13 eV, the mean ε₂, smoothed by 0.1 eV, has 5 peaks, of which the lowest in energy and the most prominent are 1.0 at 6.3 eV, 2.2 at 7.4 eV, 2.2 at 8.2 eV and 1.6 at 9.3 eV.", "Spin–orbit coupling, which is left out, narrows the least direct gap by 0.36 eV, and may move the onsets by as much."]}, "run_times": {"this_property": ["HSE06 single point with band energies (9 atoms, 4×4×4 k-mesh, bands at 1 k-point): 16 s on 16 vCPUs (Intel Xeon).", "r²SCAN single point with independent-particle optics (9 atoms, 5×5×5 k-mesh, 74 bands, k·p interpolation between the k-points): 38 s on 4 vCPUs (Intel Xeon).", "r²SCAN single point with independent-particle optics (9 atoms, 5×5×5 k-mesh, 1 k-point for the optics, 21 empty bands): 27 s on 4 vCPUs (Intel Xeon).", "Together these used 8.6 vCPU-minutes."]}}